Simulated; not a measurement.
{"formula": "BaLa2ZnO5", "space_group": "I4/mcm", "property": "surface energy and band edges", "of": {"face": "(1 0 1)", "termination": "half a plane of O, with La at 1.04 Å beneath it as cut"}, "method": {"name": "r²SCAN on a slab, with HSE06 for the band edges that are marked so", "program": "dft", "known_error": "In our tests on ten faces, ionisation energies were on average 0.4 eV off in HSE06 and 0.8 in r²SCAN, and up to 1.1 and 1.7 too low (MgO), and seven faces' affinities 0.3 and 0.4 eV off on average, and up to 0.9 and 1.2; the surface energy is untested."}, "notes": ["The band edges are the crystal's own, and leave out the face's states in the gap.", "The cut leaves half of one plane on each side, and a face that ends in a whole plane can have very different values.", "The cut breaks 15.0 La–O (2.35 to 2.71 Å), 10.7 Ba–O (2.90 to 2.97 Å) and 2.1 Zn–O (1.95 Å) bonds per nm², for the two new faces together.", "The slab is bare and stoichiometric. A learned potential (PET-OMat) chose its cut and starting positions, from which r²SCAN relaxed it, with its middle held. A reconstruction may have been missed.", "The remaining notes are on the crystal's structure and ground state.", "The gap in r²SCAN is typically 20 to 30% too narrow, by our tests."], "structure": {"cell": {"a": 6.905, "c": 11.588}, "sites": [["Ba", "4a", 0, 0, 0.25], ["La", "8h", 0.1747, 0.6747, 0], ["Zn", "4b", 0, 0.5, 0.25], ["O", "4c", 0, 0, 0], ["O", "16l", 0.1452, 0.6452, 0.3661]], "relaxed_in": "r²SCAN", "starting_structure": "a measured one from the Crystallography Open Database", "slab": {"atoms": 108, "thickness_A": 17.8, "surface_cell": {"a": 7.58, "b": 12.36, "gamma": 96.0}}}, "values": {"surface_energy_J_per_m2": 1.06, "ionisation_energy_eV": 5.27, "electron_affinity_eV": 1.68, "ionisation_energy_hse06_eV": 5.96, "electron_affinity_hse06_eV": 1.31, "gap_at_face_eV": 3.32, "empty_surface_states_below_conduction_bottom_eV": 0.28, "tensile_surface_stress_averaged_over_directions_N_per_m": 0.2, "outer_atoms_move_out_from_slab_middle_A": {"O": {"least": -0.47, "greatest": -0.25}}}, "ground_state": {"method": "r²SCAN", "program": "dft", "energy_above_hull_meV_per_atom": 0, "magnetic_order": "none"}, "notes_on_the_results": {"notes": ["Another cut of this face gives 1.06 J/m²."]}, "run_times": {"this_property": ["The learned potential PET-OMat, first guess at the structure, which DFT may not use (18 atoms): 9 s on 4 vCPUs (AMD EPYC).", "The learned potential PET-OMat, screening and relaxations of candidate slabs, 3 runs (at most 128 atoms): from 80 s (1 face) to 7.1 min (12 faces) on 16 vCPUs (AMD EPYC), summing to 10 min.", "r²SCAN relaxation in a fixed cell, 2 runs (cell with vacuum): 2.6 min (54 atoms, 6 k-points, 7 steps) and 3.6 min (90 atoms, 3 k-points, 5 steps) on 4 vCPUs (Intel Xeon).", "r²SCAN relaxation in a fixed cell, 5 runs (cell with vacuum): from 46 s (72 atoms, 6 k-points, 7 steps) to 2.6 min (108 atoms, 6 k-points, 6 steps) on 16 vCPUs (AMD EPYC), summing to 8.9 min.", "r²SCAN relaxation in a fixed cell (72 atoms, 6 k-points, cell with vacuum, 7 steps): 5 s on one H100 GPU.", "r²SCAN single point, 4 runs: from 14 s (18 atoms, 63 k-points) to 2.7 min (90 atoms, 6 k-points, cell with vacuum) on 4 vCPUs, summing to 3.6 min.", "r²SCAN single point, 9 runs (cell with vacuum): from 20 s (72 atoms, 2 k-points) to 99 s (144 atoms, 6 k-points) on 16 vCPUs (AMD EPYC), summing to 6.6 min.", "r²SCAN single point, 2 runs (72 atoms, 6 k-points, cell with vacuum): 4 s each on one H100 GPU.", "r²SCAN single point with band energies, 4 runs (cell with vacuum): from 1.9 min (108 atoms, 6 k-points, bands at 17 k-points) to 3.5 min (144 atoms, 6 k-points, bands at 10 k-points) on 16 vCPUs (AMD EPYC), summing to 11 min.", "r²SCAN single point with band energies, 2 runs (18 atoms, bands at 1 k-point): 7 s (3×3×3 k-mesh) and 8 s (16 k-points) on 4 vCPUs (AMD EPYC).", "HSE06 single point with band energies (18 atoms, 16 k-points, bands at 1 k-point): 16 s on 16 vCPUs (AMD EPYC).", "HSE06 single point, 3 runs (2 k-points, cell with vacuum): from 24 min (72 atoms) to 70 min (90 atoms) on 32 vCPUs (AMD EPYC), summing to 2.0 h.", "HSE06 single point (54 atoms, 4 k-points, cell with vacuum): 1.8 h on 16 vCPUs (AMD EPYC).", "Together these used 102 vCPU-hours and 13 s of an H100.", "These runs were for 4 cuts of its faces together."]}}